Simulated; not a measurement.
{"series": "Binding of H₃SiO₄⁻, to give Pb(II) with n × silicate, at a net charge of +2 − n", "what_changes": "the number of ligands, n", "about": "These values are gathered from the members' own records, and the series may have further members that aren't given here. A pair of members is compared in the methods that have both. The methods disagree on it if two put it in opposite orders, each by more than any stated margin, and it's otherwise too close to tell if one is within that margin. Signs are counted likewise. A percentage is null where the mean size is within the margin. Agreement between methods doesn't show that they're right.", "quantities": [{"quantity": "log₁₀ K of binding, with 12 outer waters", "methods_and_checks": ["Single points in def2-TZVPD and SMD water, with any CCSD(T) in a local approximation (DLPNO) and near its basis limit, on B3LYP-D4's structures and vibrations of the lowest forms that a learned potential proposed, at 25 °C. Any CCSD(T) has ωB97M-V's outer waters. All methods share their arrangements, which scatter by about 6 kJ/mol a solute, so small differences between members may be chance. Against 553 binding constants that were measured, or follow from measured constants, ωB97M-V's values with 12 outer waters were 2.5 powers of ten off on average (50% of their mean size), with a mean error of +1.8. The other methods' average misses were: PBE0-D3(BJ) 3.3, r²SCAN-D4 2.9, CCSD(T) 2.5 (on 131). Between like-charged cases that differ only in the ion or the ligand, the 2741 changes were off by 67% of their measured mean size, and 92% of the 1754 of a power of ten or more had the right sign. Within one oxidation state, the 2708 changes were off by 67% of their measured mean size, and 92% of the 1736 of a power of ten or more had the right sign. The check of ωB97M-V, whose marks were 2 powers of ten, 50% and 85%, was missed."], "members": [{"member": "n = 1", "note": "[Pb(H₂O)₆]²⁺ + H₃SiO₄⁻ ⇌ [Pb(H₃SiO₄)(H₂O)₃]⁺ + 3 H₂O.", "ωB97M-V": 4.3, "PBE0-D3(BJ)": 4.8, "r²SCAN-D4": 3.9}, {"member": "n = 2", "note": "[Pb(H₃SiO₄)(H₂O)₃]⁺ + H₃SiO₄⁻ ⇌ [Pb(H₃SiO₄)₂(H₂O)₂] + H₂O.", "ωB97M-V": 4.6, "PBE0-D3(BJ)": 3.8, "r²SCAN-D4": 3.9, "CCSD(T)": 5.4}], "agreement": {"margin": 0.5, "all methods": {"on_each_member's_sign": {"agree": 2, "disagree": 0}, "on_each_pair's_order": {"agree": 0, "disagree": 0, "too_close_to_tell": 1}}, "PBE0-D3(BJ) against ωB97M-V": {"on_each_member's_sign": {"agree": 2, "disagree": 0}, "on_each_pair's_order": {"agree": 0, "disagree": 0, "too_close_to_tell": 1}, "mean_difference": -0.15, "mean_absolute_difference_as_percent_of_the_mean_size": 14.6, "mean_absolute_difference_in_changes_between_members_as_percent_of_their_mean_size": null}, "r²SCAN-D4 against ωB97M-V": {"on_each_member's_sign": {"agree": 2, "disagree": 0}, "on_each_pair's_order": {"agree": 0, "disagree": 0, "too_close_to_tell": 1}, "mean_difference": -0.55, "mean_absolute_difference_as_percent_of_the_mean_size": 12.4, "mean_absolute_difference_in_changes_between_members_as_percent_of_their_mean_size": null}}}, {"quantity": "log₁₀ K of binding, with no outer waters", "methods_and_checks": ["Single points in def2-TZVPD and SMD water, with any CCSD(T) in a local approximation (DLPNO) and near its basis limit, on B3LYP-D4's structures and vibrations of the lowest forms that a learned potential proposed, at 25 °C. Each species' form was chosen by ωB97M-V, allowing for outer waters, and so needn't be its lowest without them, or in another method. Against 553 binding constants that were measured, or follow from measured constants, ωB97M-V's values with no outer waters were 9.3 powers of ten off on average (185% of their mean size), with a mean error of +9.3. The other methods' average misses were: PBE0-D3(BJ) 10.0, r²SCAN-D4 10.1, LC-ωPBE-D3(BJ) 10.4, CCSD(T) 9.1 (on 188). Between like-charged cases that differ only in the ion or the ligand, the 2741 changes were off by 121% of their measured mean size, and 93% of the 1754 of a power of ten or more had the right sign. Within one oxidation state, the 2708 changes were off by 120% of their measured mean size, and 93% of the 1736 of a power of ten or more had the right sign. The check of ωB97M-V, whose marks were 2 powers of ten, 50% and 85%, was missed."], "members": [{"member": "n = 1", "note": "[Pb(H₂O)₆]²⁺ + H₃SiO₄⁻ ⇌ [Pb(H₃SiO₄)(H₂O)₃]⁺ + 3 H₂O.", "ωB97M-V": 12.2, "PBE0-D3(BJ)": 13.4, "r²SCAN-D4": 12.4, "LC-ωPBE-D3(BJ)": 13.8, "CCSD(T)": 13.7}, {"member": "n = 2", "note": "[Pb(H₃SiO₄)(H₂O)₃]⁺ + H₃SiO₄⁻ ⇌ [Pb(H₃SiO₄)₂(H₂O)₂] + H₂O.", "ωB97M-V": 8.5, "PBE0-D3(BJ)": 9.5, "r²SCAN-D4": 9.7, "LC-ωPBE-D3(BJ)": 9.1, "CCSD(T)": 9.3}], "agreement": {"margin": 0.5, "all methods": {"on_each_member's_sign": {"agree": 2, "disagree": 0}, "on_each_pair's_order": {"agree": 1, "disagree": 0}}, "PBE0-D3(BJ) against ωB97M-V": {"on_each_member's_sign": {"agree": 2, "disagree": 0}, "on_each_pair's_order": {"agree": 1, "disagree": 0}, "mean_difference": 1.1, "mean_absolute_difference_as_percent_of_the_mean_size": 10.6, "mean_absolute_difference_in_changes_between_members_as_percent_of_their_mean_size": 5.4}, "r²SCAN-D4 against ωB97M-V": {"on_each_member's_sign": {"agree": 2, "disagree": 0}, "on_each_pair's_order": {"agree": 1, "disagree": 0}, "mean_difference": 0.7, "mean_absolute_difference_as_percent_of_the_mean_size": 6.8, "mean_absolute_difference_in_changes_between_members_as_percent_of_their_mean_size": 27.0}, "LC-ωPBE-D3(BJ) against ωB97M-V": {"on_each_member's_sign": {"agree": 2, "disagree": 0}, "on_each_pair's_order": {"agree": 1, "disagree": 0}, "mean_difference": 1.1, "mean_absolute_difference_as_percent_of_the_mean_size": 10.6, "mean_absolute_difference_in_changes_between_members_as_percent_of_their_mean_size": 27.0}, "CCSD(T) against ωB97M-V": {"on_each_member's_sign": {"agree": 2, "disagree": 0}, "on_each_pair's_order": {"agree": 1, "disagree": 0}, "mean_difference": 1.15, "mean_absolute_difference_as_percent_of_the_mean_size": 11.1, "mean_absolute_difference_in_changes_between_members_as_percent_of_their_mean_size": 18.9}}}, {"quantity": "the product's shortest bond from the centre to that ligand, in Å", "methods_and_checks": ["B3LYP-D4 in C-PCM water, with no outer waters. Each species' form was chosen by ωB97M-V, allowing for outer waters, and so needn't be its lowest without them, or in another method."], "members": [{"member": "n = 1", "note": "In [Pb(H₃SiO₄)(H₂O)₃]⁺.", "B3LYP-D4": 2.258}, {"member": "n = 2", "note": "In [Pb(H₃SiO₄)₂(H₂O)₂].", "B3LYP-D4": 2.261}]}]}